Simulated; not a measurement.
{"material": "amorphous Si₆₁Al₃₉ oxide", "nominal_atomic_percent": {"Al": 13.9, "O": 64.35, "Si": 21.75}, "how_its_cells_were_made": "The learned potential PET-MAD-S 1.6 cooled 6 melts of about 101 atoms (starting temperature 3800 to 4500 K) at 83 to 99 K/ps, with its pressure corrected to DFT's, to 45% of their starting temperature, and then to 300 K in a few ps. VASP, in r²SCAN+rVV10 without spin, then relaxed each glass's atoms and volume at 0 K. Springs kept the hot anions from pairing. So fast a quench leaves more disorder than a real glass has, and the composition may really crystallise or unmix.", "cell": "Number 4 of 6. One cell's values scatter about the glass's.", "atoms_in_the_cell": {"Al": 14, "O": 65, "Si": 22}, "structure": {"method": "A learned potential's quench, last relaxed in r²SCAN+rVV10 by our DFT code.", "cubic_cell_side_angstrom": 11.318, "positions_angstrom": {"Al": [[6.54, 6.17, 7.05], [1.88, 3.98, 6.43], [11.15, 5.74, 8.1], [3.52, 7.09, 6.17], [3.57, 1.43, 10.45], [3.36, 4.44, 4.21], [8.13, 8.53, 9.77], [10.01, 1.22, 5.17], [9.09, 0.1, 2.64], [0.44, 2.67, 9.11], [4.55, 1.81, 5.72], [10.12, 6.96, 10.7], [7.47, 1.43, 7.0], [0.82, 5.4, 10.68]], "O": [[7.84, 7.19, 6.57], [7.66, 1.66, 10.45], [9.12, 8.74, 8.38], [5.27, 10.72, 10.1], [0.46, 4.35, 9.4], [4.65, 3.19, 4.49], [3.39, 2.57, 6.8], [11.05, 8.78, 2.05], [6.56, 8.22, 9.0], [8.95, 4.37, 2.06], [8.02, 10.41, 3.54], [6.12, 5.09, 5.75], [0.63, 7.98, 4.48], [8.54, 4.02, 10.14], [8.46, 6.68, 10.18], [2.15, 2.07, 9.53], [0.23, 4.17, 2.55], [7.65, 9.8, 10.82], [7.25, 3.62, 3.86], [6.26, 2.37, 6.04], [10.4, 6.46, 2.98], [6.85, 2.93, 1.35], [10.6, 2.79, 4.68], [3.44, 5.05, 2.66], [4.87, 7.05, 7.43], [0.17, 6.74, 9.65], [8.4, 2.41, 8.0], [4.75, 9.71, 7.72], [4.02, 6.95, 1.0], [2.2, 5.25, 0.31], [8.74, 1.78, 2.79], [10.71, 5.67, 0.51], [0.82, 5.21, 6.85], [1.81, 3.6, 4.64], [1.99, 0.18, 7.48], [10.3, 2.02, 9.74], [9.85, 8.59, 11.08], [6.49, 9.86, 5.64], [10.58, 0.14, 3.77], [0.46, 9.61, 6.53], [0.57, 10.29, 0.03], [2.78, 9.15, 0.59], [10.6, 7.37, 6.75], [1.16, 2.62, 7.46], [5.03, 2.21, 10.91], [1.09, 1.8, 2.94], [6.37, 0.34, 0.94], [8.34, 0.58, 5.66], [1.56, 0.09, 4.93], [6.82, 5.32, 8.52], [3.3, 5.39, 5.67], [1.63, 6.94, 2.28], [6.47, 0.32, 7.83], [9.64, 10.85, 1.16], [4.43, 0.09, 5.67], [4.07, 8.1, 9.88], [9.06, 9.32, 5.77], [10.86, 0.69, 6.55], [4.0, 0.93, 8.66], [2.84, 0.43, 0.29], [4.15, 8.59, 5.38], [9.46, 5.4, 8.15], [5.41, 9.11, 0.73], [1.62, 10.66, 2.4], [2.0, 7.6, 6.77]], "Si": [[7.97, 3.14, 2.49], [9.09, 8.13, 6.91], [10.58, 9.65, 0.74], [0.3, 7.57, 2.96], [5.19, 11.14, 8.57], [2.81, 6.03, 1.58], [7.96, 10.29, 5.12], [1.98, 10.52, 0.8], [0.9, 0.28, 3.47], [10.35, 5.14, 2.06], [0.64, 8.08, 6.11], [6.46, 1.83, 0.23], [6.27, 10.31, 0.05], [8.27, 5.31, 9.2], [0.85, 11.13, 6.39], [6.18, 3.71, 5.02], [8.76, 2.49, 9.58], [4.1, 8.33, 0.21], [5.06, 8.19, 8.62], [0.52, 3.1, 3.72], [4.91, 9.88, 5.91], [2.52, 1.65, 7.91]]}}, "density": {"method": "The volume that VASP's r²SCAN+rVV10 gave after the learned potential's quench.", "known_error": "It was 4% from the measured density (root mean square) in 45 oxide glasses and dense films.", "g_per_cm3": 2.33}, "thermal_conductivity": {"method": "Calculated by the harmonic theory of Allen and Feldman, in r²SCAN+rVV10 without spin, by our plane-wave PAW DFT code. That relaxed the cell's atoms again at its volume, to 0.003 eV/Å, and found its force constants by perturbation theory, at 500 eV and Γ. They were interpolated to 4×4×4 wavevectors, with the long-ranged forces of the Born charges. A mode's diffusivity sums its couplings to the others by the heat flux, and we gave that sum's delta function a Gaussian's standard deviation of 1.5 meV, which is four spacings of the lower half of the modes. The modes have Bose–Einstein statistics, and the structure is frozen at every temperature. Anharmonicity, the long free paths of sound waves, any electrons' heat and a film's interfaces are left out.", "known_error": "It usually reads low, and it failed its check on films. For about 55 bulk oxide glasses at room temperature, it gave a median 0.8 of the measured value, and 0.65 to 1.1 for eight in ten. About a quarter of those were measured as diffusivities, which we multiplied by our own heat capacities. For 19 oxide and nitride films the median was 0.8 too, but that range was 0.5 to 1.6, and it predicted the changes between one laboratory's films no better than assuming none. In–Zn and In–Ga–Zn oxides read 0.45 to 0.75, and no oxide of Hf or Zr could be checked. Other temperatures are nearly unchecked, and the cold values can be much lower still, as Si₃N₄'s was at 100 K.", "at_300_k_w_per_m_k": 0.924, "along_x_y_and_z_at_300_k_w_per_m_k": [0.904, 0.994, 0.874], "by_temperature_w_per_m_k": {"100 K": 0.435, "150 K": 0.622, "200 K": 0.754, "250 K": 0.851, "300 K": 0.924, "400 K": 1.02, "500 K": 1.08, "600 K": 1.12}}, "dielectric_response": {"method": "Perturbation theory in r²SCAN+rVV10 by our DFT code, on a shifted 2×2×2 mesh, with the ions' part from the harmonic modes at Γ. One soft mode can dominate that part in a cell.", "known_error": "These weren't themselves checked against measurements. In 356 oxide cells both constants were a median 2% above those of a method in VASP, whose static constant erred by about 25% against measured oxides. That one was 1.6 to 1.8 times too high for five of nine films with much La or Zr, and only 0.4 to 0.6 of the four highest measured constants, those of Nb₂O₅, SrTa₂O₆, LaLuO₃ and a bismuth borate.", "electronic_dielectric_constant": 2.24, "static_dielectric_constant": 5.03, "mean_born_charges_e": {"Al": 2.63, "O": -1.64, "Si": 3.17}}, "run_times": ["r²SCAN+rVV10 relaxation, perturbation theory with a field and Allen–Feldman sums in our DFT code (101 atoms): 396 s on 16 vCPUs (AMD EPYC)."]}